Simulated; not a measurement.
{"formula": "Ba2Mg6Si3", "space_group": "P-62m", "property": "relaxed structure and formation energy", "method": {"name": "r²SCAN", "program": "dft", "known_error": "On alloys and other crystals with few anions or none in our tests, it missed measured formation enthalpies by 0.05 eV per atom and volumes by 1.5% on average. Its competing phases and elements may have used any of our builds. Put on one zero, their energies agreed within 0.13 meV per atom in nine of ten, but about one magnetic run in fifty ended in another state."}, "notes": ["A learned potential took the relaxation's first steps, and DFT finished it. No distortion of lower symmetry was looked for, except any that an order of spins or orbitals brings, so the crystal may be unstable against one.", "The hull is built from a list of measured and predicted phases of these elements, in the same method. Most of those were relaxed by a learned potential and then loosely by DFT, which in a few left the potential's cell as it was.", "The states at the Fermi level are averaged over about 0.1 eV.", "A label such as Mg1 counts that element's sites, in the structure's order.", "The formation energy is relative to bcc Ba, hcp Mg and diamond Si.", "Our list of phases has no other structure of this formula, so none was compared."], "values": {"formation_energy_eV_per_atom": -0.273, "energy_above_hull_meV_per_atom": 49, "cohesive_energy_eV_per_atom": 2.85, "band_gap_eV": 0.0, "states_at_fermi_level_per_eV_per_atom": 0.39, "unenhanced_sommerfeld_coefficient_mJ_per_K2_per_mol_of_atoms": 0.93, "density_g_per_cm3": 2.93, "volume_Å3_per_atom": 25.97, "magnetic_order": "none", "dimensions_of_bonding": 3, "is_polar": false, "nearest_neighbours_Å": {"Mg–Si": 2.68, "Ba–Mg": 3.5}, "neighbours": {"Ba": "9 Mg (3 at 3.50 and 6 at 3.77 Å) and 6 Si at 3.55 Å", "Mg1": "2 Si at 2.68 Å (119° apart), 6 Mg (2 at 2.98 and 4 at 3.20 Å) and 2 Ba at 3.50 Å", "Mg2": "3 Si (2 at 2.84 and 1 at 2.86 Å), 4 Mg at 3.20 Å and 4 Ba at 3.77 Å", "Si": "5 Mg (2 at 2.68, 2 at 2.84 and 1 at 2.86 Å) and 4 Ba at 3.55 Å"}, "lowest_mixture_of_other_formulas": [{"formula": "Ba5Mg19Si12", "space_group": "P-62m", "share_of_atoms": 0.468, "formation_energy_eV_per_atom": -0.332, "structure_is_by_analogy": true}, {"formula": "BaMgSi", "space_group": "P4/nmm", "share_of_atoms": 0.351, "formation_energy_eV_per_atom": -0.477, "structure_is_from": "the Materials Project"}, {"formula": "Mg", "share_of_atoms": 0.182}], "energy_above_that_mixture_meV_per_atom": 49}, "structure": {"cell": {"a": 8.461, "c": 4.608}, "sites": [["Ba", "2c", "1/3", "2/3", 0], ["Mg", "3f", 0.2034, 0, 0], ["Mg", "3g", 0.7032, 0, 0.5], ["Si", "3g", 0.365, 0, 0.5]], "relaxed_in": "r²SCAN", "before_relaxation": {"source": "a calculated one from the Alexandria database", "space_group": "P-62m", "cell": {"a": 8.473, "c": 4.62}, "sites": [["Ba", "2c", "1/3", "2/3", 0], ["Mg", "3f", 0.203, 0, 0], ["Mg", "3g", 0.7024, 0, 0.5], ["Si", "3g", 0.3659, 0, 0.5]]}}, "notes_on_the_results": {"notes": ["The relaxed crystal is itself among the listed phases, one from Alexandria.", "No moments survive from a start with parallel spins. The first, coarse run had moments, which died in the relaxation."]}, "run_times": {"relaxation_and_ground_state": ["The learned potential PET-MAD, first guess at the structure, which DFT may not use (11 atoms): 14 s on 4 vCPUs (AMD EPYC).", "r²SCAN single point, 4 runs (11 atoms): from 10 s (200 k-points, light settings) to 20 s (200 k-points, spin-polarised, light settings) on 4 vCPUs (AMD EPYC), summing to 67 s.", "r²SCAN relaxation (11 atoms, 200 k-points, spin-polarised, 5 steps): 17 s on 16 vCPUs (AMD EPYC).", "r²SCAN single point with band energies (11 atoms, 225 k-points, bands at 88 k-points): 13 s on 16 vCPUs (AMD EPYC).", "Together these used 13 vCPU-minutes."]}}